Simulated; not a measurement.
{"formula": "Mg3Al2Si3O12", "space_group": "Ia-3d", "property": "the gap and the moments in HISS, a hybrid with two range separations", "method": {"name": "a middle-range hybrid, starting from the crystal as relaxed in r²SCAN", "program": "dft", "run_in": "HISS", "in_general": "HISS has exact exchange only at middle range (Lucero et al., 2012). Spin–orbit coupling and zero-point motion are left out. Allowing for those, in our tests it usually beat HSE06 in main-group semiconductors above 1.5 eV (tetrahedral ones mostly within 0.3), copper and silver halides, and wide-gap ionic crystals, though there it stays too narrow. Narrower gaps were too wide, and transition-metal oxides' by up to 3 eV. The DFT code gives the levels and the moments, and our own scripts find the band edges among them.", "caveats": ["The authors of HISS fitted its three parameters partly to the band gaps of a small set of solids, and this crystal may have been among them."]}, "notes": ["The DFT code calculated the crystal as relaxed in r²SCAN, with no atom moved, in HISS, which has exact exchange only at middle range, on PBE: at most 36%, where two electrons are 0.8 Å apart, and none where they meet or are far apart."], "structure": {"cell": {"a": 11.449}, "sites": [["Mg", "24c", 0.125, 0, 0.25], ["Al", "16a", 0, 0, 0], ["Si", "24d", 0.375, 0, 0.25], ["O", "96h", 0.033, 0.5506, 0.3467]], "relaxed_in": "r²SCAN", "starting_structure": "a measured one from the Crystallography Open Database"}, "values": {"band_gap_by_HISS_in_eV": 8.28, "excess_of_the_least_direct_gap_over_the_band_gap_by_HISS_in_eV": 0.05}, "notes_on_the_results": {"notes": ["Band gap (HISS): 8.28 eV, indirect, from H to Γ. The least direct gap is 8.33 eV, at Γ. r²SCAN's own gap is 6.04 eV, and its least direct gap is 6.09 eV."]}, "run_times": {"this_calculation": ["HISS single point with band energies (80 atoms, 2×2×2 k-mesh, bands at 1 k-point): 1.9 min on 32 vCPUs (Intel Xeon)."]}}